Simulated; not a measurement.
{"material": "amorphous La₂Si₂O₇", "defect": "holes trapped by the film itself, singly and as a closed-shell pair", "method": "These results are calculated by density functional theory, in the hybrid HSE06 unless a key names another functional. The film is modelled by 6 periodic cells, with no surface, which were chosen from 8 for a low energy, a wide gap and few dangling bonds. First the learned potential PET-MAD-S 1.6 quenched them from the melt at about 70 K/ps, with springs to keep hot anions from pairing. r²SCAN then aged each by keeping whichever of over 100 local disturbances lowered it, and r²SCAN+rVV10 relaxed it to zero stress. Plain r²SCAN then relaxed its atoms once more. Each site is one cell, with the deepest trap that was found in it at each charge. A pair can lie elsewhere than a single carrier, or switch several bonds, so U needn't be one trap's. Our plane-wave PAW DFT code relaxed each charge at fixed volume and spin, first in r²SCAN (500 eV) from distorted starts and from the neighbouring charges' structures, and then in HSE06 (450 eV) from the best of those, at Γ. Spin–orbit coupling and zero-point motion are left out. Charged cells have Kumagai and Oba's correction, and vertical levels that of Gake et al., both in our own code, with the film's dielectric constants from perturbation theory in r²SCAN, at Γ in one to three of its cells.", "known_error": "In our tests, mostly on vacancies, H and main-group guests in oxides and nitrides, a site's thermodynamic level in HSE06 moved by 0.05 eV in VASP at the same structures (root mean square), by 0.2 in a cell four times as large, and by 0.2 with 60% more starts, which moved a mean of six sites by 0.1. Most hardly moved, and a few by 1 eV or more. Those starts moved HSE06's vertical levels by 0.4 eV, and formation energies in both HSE06 and r²SCAN by 0.2, apart from two sites in Si₃N₄. Where we compared them, HSE06's gaps of such cells lay from about 1.5 eV under measured ones (SiO₂ and AlN) to about 1 over (Nb₂O₅), so whether a level near an edge is in a real film's gap isn't settled.", "check_against_measurements": "In HSE06, eleven vertical levels in amorphous oxides were 0.9 eV from measured absorption, photoemission and detrapping energies (root mean square), which misses our bar of 0.6, though an absorption also has the attraction that these leave out. The error in a change was 1.2 eV, against 2.1 for predicting none. HSE06's thermodynamic levels in two silicate glasses failed against redox potentials in melts: under 80% of pairs were in order, and changes were worse than predicting none. A melt compensates each charge and these cells don't, and the errors follow the defect's charge, by about 1 eV for each unit.", "definitions": "A level is the Fermi level at which two relaxed charges are equal in energy, whatever barrier lies between them. A vertical level keeps the atoms of its first charge, and has no attraction between electron and hole. Each method's edges are its own highest filled and lowest empty levels of the same cell with nothing added. They can be tail states, and they and the film's own traps can lie on the miscoordinated atoms that a fast quench leaves. U is the level at which a charge gains an electron less that at which it loses one. A carrier counts as spread if under about half of it lies in a sphere of 15 atoms' volume. So small a cell can't hold a shallow, hydrogen-like state. A state with no unpaired electron is spin-restricted. Each method has its own state of each charge, which is the lowest that it found, except that one with a spread carrier has to be 0.7 eV lower to count. Charges that weren't tried can be lower, as the film itself can trap further carriers. A bond is any contact within 0.45 Å of the covalent radii's sum that no third atom bridges at over 80°. An atom's spin or share is that in its Voronoi cell.", "charges_tried": ["+2", "+1", "0"], "site": "4 of 6", "the_host_cells_atoms_by_number_of_bonds_in_r2scan": {"La": {"7": 9, "8": 11}, "O": {"2": 6, "3": 37, "4": 27}, "Si": {"4": 20}}, "structure_before_relaxing_made_from_the_r2scan_host": {"lattice_angstrom": [[11.594, 0.433, 0.045], [0.423, 11.785, 0.27], [0.039, 0.266, 11.547]], "positions_angstrom": {"La1": [11.69, 1.93, 10.13], "La2": [5.4, 6.69, 3.81], "La3": [5.54, 3.78, 9.03], "La4": [1.68, 7.11, 2.46], "La5": [2.42, 5.55, 10.55], "La6": [10.77, 10.12, 4.49], "La7": [8.14, 5.8, 6.64], "La8": [7.86, 1.91, 0.59], "La9": [6.94, 9.87, 1.71], "La10": [2.31, 8.51, 5.87], "La11": [8.22, 9.17, 9.61], "La12": [11.23, 7.42, 8.13], "La13": [4.3, 11.31, -0.35], "La14": [8.88, 5.69, 10.52], "La15": [5.72, 9.76, 6.34], "La16": [11.24, 1.86, 6.17], "La17": [9.52, 6.13, 2.95], "La18": [7.69, 0.69, 6.08], "La19": [2.5, 3.75, 3.77], "La20": [3.79, 1.37, 6.9], "O21": [11.83, 5.57, 4.06], "O22": [1.17, 5.06, 8.59], "O23": [5.04, 6.18, 0.65], "O24": [7.42, 1.89, 9.53], "O25": [5.51, 12.78, 9.32], "O26": [6.96, 2.61, 4.5], "O27": [6.04, 2.8, 6.89], "O28": [5.96, 5.86, 8.06], "O29": [0.39, 9.15, 11.38], "O30": [3.55, 8.46, 3.29], "O31": [6.94, 7.68, 5.48], "O32": [5.33, 1.5, 0.43], "O33": [8.02, 8.3, 3.1], "O34": [1.81, 0.94, 11.66], "O35": [9.4, 1.95, 4.73], "O36": [0.67, 3.67, 10.91], "O37": [2.05, 1.39, 5.09], "O38": [5.17, 3.83, 1.8], "O39": [0.91, 8.43, 4.11], "O40": [6.08, 4.99, 5.26], "O41": [8.93, 7.01, 8.53], "O42": [1.37, 4.0, 6.07], "O43": [10.89, 7.77, 1.8], "O44": [10.59, 5.49, 6.58], "O45": [0.71, 11.15, 8.43], "O46": [10.34, 11.55, 6.72], "O47": [8.82, 4.54, 4.57], "O48": [3.11, 2.29, 1.72], "O49": [8.54, 3.02, 2.39], "O50": [0.53, 2.5, 1.81], "O51": [6.31, 8.57, 8.31], "O52": [4.29, 7.69, 7.0], "O53": [1.46, 4.9, 1.29], "O54": [5.73, 9.53, 3.85], "O55": [9.49, 2.04, 7.83], "O56": [4.49, 10.74, 1.95], "O57": [4.0, 3.8, 10.99], "O58": [3.32, 5.77, 3.69], "O59": [3.26, 3.56, 8.01], "O60": [9.45, 9.68, 0.51], "O61": [6.91, 4.52, 11.41], "O62": [11.02, 10.83, 2.35], "O63": [8.01, 4.22, 8.55], "O64": [0.96, 11.17, 5.2], "O65": [8.16, 10.04, 5.28], "O66": [7.0, 11.34, 10.95], "O67": [2.44, 0.51, 9.03], "O68": [9.53, 3.19, 10.31], "O69": [7.12, 7.39, 10.9], "O70": [3.52, 10.73, 4.56], "O71": [10.12, 7.74, 10.82], "O72": [5.87, 11.94, 6.24], "O73": [5.31, 8.88, 0.04], "O74": [7.66, 11.35, 8.43], "O75": [1.63, 0.33, 2.7], "O76": [1.45, 7.59, 9.46], "O77": [4.32, 2.97, 4.97], "O78": [2.56, 7.76, 11.76], "O79": [3.18, 10.48, 7.41], "O80": [0.26, 9.03, 6.87], "O81": [9.88, 0.77, 11.46], "O82": [1.09, 6.57, 6.18], "O83": [2.54, 9.91, 10.04], "O84": [10.27, 9.83, 8.85], "O85": [8.49, 11.58, 1.96], "O86": [7.05, 5.7, 2.22], "O87": [4.61, 7.21, 9.77], "O88": [10.37, 4.9, 1.03], "O89": [0.79, 2.45, 7.99], "O90": [9.53, 7.72, 5.08], "Si91": [0.27, 3.86, 0.87], "Si92": [10.62, 8.49, 0.39], "Si93": [7.01, 12.23, 9.6], "Si94": [9.93, 11.14, 1.26], "Si95": [1.67, 3.8, 7.73], "Si96": [8.14, 8.49, 4.73], "Si97": [11.13, 10.62, 7.77], "Si98": [1.75, 8.6, 10.66], "Si99": [2.35, 10.9, 8.71], "Si100": [4.25, 9.9, 3.3], "Si101": [8.48, 3.08, 3.99], "Si102": [5.8, 3.42, 5.39], "Si103": [5.27, 7.3, 8.23], "Si104": [6.13, 5.0, 1.11], "Si105": [5.52, 7.63, 11.11], "Si106": [1.83, 0.02, 4.26], "Si107": [8.7, 2.83, 8.96], "Si108": [11.91, 5.7, 5.68], "Si109": [1.73, 1.4, 1.53], "Si110": [4.41, 2.76, 0.8]}}, "gap_in_hse06_ev": 5.71, "gap_in_r2scan_ev": 4.49, "levels": [{"charges": "+2/+1", "above_valence_edge_in_hse06_ev": 1.96, "below_conduction_edge_in_hse06_ev": 3.75, "above_valence_edge_in_r2scan_ev": 0.83}, {"charges": "+1/0", "above_valence_edge_in_hse06_ev": 1.03, "below_conduction_edge_in_hse06_ev": 4.69, "above_valence_edge_in_r2scan_ev": 0.31}, {"charges": "+2/0", "above_valence_edge_in_hse06_ev": 1.49, "below_conduction_edge_in_hse06_ev": 4.22, "above_valence_edge_in_r2scan_ev": 0.57}], "vertical_levels": [{"from_charge": "+1", "to_charge": "0", "above_valence_edge_in_hse06_ev": 3.08, "below_conduction_edge_in_hse06_ev": 2.63}], "u_by_charge_in_hse06_ev": {"+1": -0.93}, "states_in_hse06": [{"charge": "+2", "unpaired_electrons": 0, "carriers": "bound", "lowest_of_the_charges_tried_at_fermi_levels": "below 1.49 eV", "correction_included_in_hse06_ev": 0.42, "new_bonds_between_anions": ["O30–O39 at 1.45 Å"], "trapped_pairs": [{"what": "two holes, in a new bond", "mainly_on": [{"atom": "O30", "bonds": "O at 1.45, Si at 1.70, La at 2.52 Å"}, {"atom": "O39", "bonds": "O at 1.45, La at 2.43, La at 2.47, La at 2.59 Å"}]}], "other_minima": [{"uncorrected_energy_over_this_in_hse06_ev": 0.17, "unpaired_electrons": 0}], "unpaired_electrons_tried_in_either_method": [0], "starts": {"HSE06": 2, "r²SCAN": 12}, "largest_force_ev_per_angstrom": 0.043, "relaxed_positions_of_atoms_that_moved_over_0.15_angstrom": {"La2": [5.54, 6.53, 3.88], "La3": [5.59, 3.64, 9.03], "La4": [1.65, 6.97, 2.35], "La8": [7.94, 1.97, 0.7], "La10": [2.52, 8.3, 6.17], "La15": [5.75, 9.59, 6.47], "La17": [9.51, 5.98, 2.9], "La18": [7.59, 0.57, 5.98], "O22": [1.35, 5.18, 8.45], "O23": [5.1, 6.23, 0.82], "O27": [6.03, 2.61, 6.87], "O28": [6.13, 5.79, 8.3], "O30": [2.46, 9.31, 2.84], "O31": [7.07, 7.64, 5.58], "O33": [7.47, 8.25, 3.13], "O35": [9.3, 2.04, 4.96], "O36": [0.63, 3.78, 10.75], "O37": [1.94, 1.54, 5.12], "O39": [1.64, 8.82, 3.93], "O40": [6.05, 4.92, 5.44], "O42": [1.46, 4.15, 6.01], "O49": [8.7, 3.03, 2.51], "O50": [0.46, 2.5, 1.61], "O51": [6.38, 8.51, 8.43], "O52": [4.38, 7.49, 7.22], "O54": [4.54, 8.75, 4.41], "O55": [9.82, 1.92, 8.25], "O56": [4.76, 10.56, 2.35], "O62": [10.92, 10.77, 2.49], "O63": [8.1, 4.05, 8.5], "O64": [0.75, 11.41, 5.08], "O65": [8.05, 10.06, 5.11], "O68": [9.46, 3.23, 10.5], "O69": [7.14, 7.55, 11.07], "O70": [3.37, 10.94, 4.7], "O72": [5.82, 11.77, 6.24], "O73": [5.16, 8.92, 0.14], "O79": [3.19, 10.25, 7.52], "O82": [0.92, 6.72, 5.88], "O84": [10.36, 9.71, 8.79], "O86": [7.13, 5.55, 2.25], "O87": [4.67, 7.16, 9.92], "O90": [9.58, 7.91, 4.67], "Si95": [1.78, 3.85, 7.65], "Si100": [3.89, 9.94, 3.51], "Si103": [5.4, 7.2, 8.43], "Si105": [5.52, 7.68, 11.26], "Si106": [1.69, 0.2, 4.26], "Si107": [8.78, 2.73, 9.12]}}, {"charge": "+1", "unpaired_electrons": 1, "carriers": "bound", "correction_included_in_hse06_ev": 0.12, "atoms_with_most_spin": [{"atom": "O39", "spin": 0.71, "bonds": "La at 2.30, La at 2.35, La at 2.38 Å"}, {"atom": "O82", "spin": 0.26, "bonds": "Si at 1.63, La at 2.37, La at 2.52 Å"}], "other_minima": [{"uncorrected_energy_over_this_in_hse06_ev": 0.68, "unpaired_electrons": 1}, {"uncorrected_energy_over_this_in_hse06_ev": 0.79, "unpaired_electrons": 1}], "unpaired_electrons_tried_in_either_method": [1], "starts": {"HSE06": 6, "r²SCAN": 9}, "largest_force_ev_per_angstrom": 0.025, "relaxed_positions_of_atoms_that_moved_over_0.15_angstrom": {"La6": [10.67, 10.13, 4.61], "La10": [2.36, 8.67, 5.87], "O30": [2.96, 8.86, 3.28], "O33": [7.86, 8.19, 3.05], "O39": [0.68, 8.05, 4.36], "O54": [5.44, 9.2, 3.84], "O62": [10.93, 10.74, 2.49], "O64": [1.05, 11.01, 5.15], "O65": [8.1, 10.01, 5.12], "O70": [3.65, 10.93, 4.6], "O82": [1.09, 6.67, 6.04], "Si100": [4.11, 9.96, 3.3]}}, {"charge": "0", "unpaired_electrons": 0, "lowest_of_the_charges_tried_at_fermi_levels": "above 1.49 eV", "unpaired_electrons_tried_in_either_method": [0], "starts": {"HSE06": 2, "r²SCAN": 4}, "largest_force_ev_per_angstrom": 0.038}]}